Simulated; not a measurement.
{"material": "amorphous SiO₂/largely crystalline HfO₂ with an oxide layer of 75% Nb and 25% Ge", "family": "dipole layers between amorphous silica and largely crystalline hafnia", "design": {"dopant": "Ge", "codopant": "Nb", "share": 75}, "added_cations_1e14_per_cm2": {"Ge": 1.81, "Nb": 5.44}, "method": "Learned potentials made this structure. NEP89 quenched the two films, and PET-MAD relaxed them, and then, with every mass set to 25 u, melted the middle of the stack at 5000 K, held it at 3200 K for 4.5 ps, cooled it to 1400 K in 9 ps and then to 100 K, and relaxed it. r²SCAN at 500 eV (PAW, Γ point, dipole correction) then relaxed it for up to 12 steps, towards 0.12 eV/Å. Atoms tagged 0 stayed where the potentials put them, and those tagged 2 moved as one body. The undoped stacks' and crystalline oxides' values were calculated beforehand in the DFT code, with the same PAW files. A threshold shift is the vacuum step of a blank, which is the same stack with a layer of HfO₂, less this stack's.", "check_against_measurements": "This method missed its check: for six elements, differences between mean shifts were 0.32 V off, where 0.25 was allowed and predicting no change gives 0.44. That supports a large change's direction, and not its size. The other quantities are unchecked. No measured shift was compared for Ge. No measured shift was compared for Nb.", "limits": "There is no silicon channel, gate metal or fixed charge, and the layer was put at the interface by hand. The potentials have no explicit long-range electrostatics. PET-MAD's energies favour large dipoles more than r²SCAN's do, so it probably exaggerates differences between layers. The slab's free faces can set its gap. The melt's height is fixed by an assumed volume for each oxide, which the added thickness mostly repeats.", "note": "This is one small glass. Its step scatters from glass to glass by 0.6 to 1.2 V, depending on the layer, so only the mean of many is a prediction. A state's shares are as the DFT code divides it among the atoms, and another division would give other shares.", "zero_of_the_shifts": "The blank only adds HfO₂ to HfO₂, which should shift nothing, yet its vacuum step lies 0.26 ± 0.05 V from that of the stack with no layer, for an unknown cause. So the zero of these shifts is unsure by about that much, and those from the blank were mostly more negative than the measured ones. This layer's mean shift is negative from the blank and positive from the stack with no layer, so the calculation doesn't show which way it moves a threshold.", "threshold_shift_of_all_cells_V": {"mean": -0.16, "standard_error": 0.061, "cells": 126, "mean_from_the_stack_with_no_layer": 0.1}, "r2SCAN": {"vacuum_step_hafnia_less_silica_eV": -1.158, "slab_gap_eV": 3.159, "highest_filled_state_shares": {"Si": 0.0, "O": 0.95, "Hf": 0.05, "Nb": 0.0, "Ge": 0.0}, "lowest_empty_state_shares": {"Si": 0.0, "O": 0.31, "Hf": 0.03, "Nb": 0.65, "Ge": 0.0}, "threshold_shift_V": -0.817, "largest_force_left_eV_per_angstrom": 0.065, "dopants": {"Ge": {"effective_coordination_number": 3.92, "oxygen_bond_angstrom": 1.741, "share_of_its_oxygens_on_Si": 0.0, "share_of_its_oxygens_on_Hf": 0.75}, "Nb": {"effective_coordination_number": 4.55, "oxygen_bond_angstrom": 1.925, "share_of_its_oxygens_on_Si": 0.24, "share_of_its_oxygens_on_Hf": 0.52}}, "Si_O_Si_bridges": 45, "oxygens_on_one_Si": 6, "O_O_bonds": 0}, "structure_from_the_learned_potentials": {"cell_angstrom": [10.5, 10.5, 30.0], "elements": "Si Si O O O Si O Si Si O O Si O O Si O O O O O O Si O O Si Si Si Si O O O Si O O O O Si O Si O O O O O Si O O O Si O O Si O Si O O Si O O O Si O Si O O O O O Si O Si O O O O Hf O Hf O Hf O O Hf O Hf Hf O O Hf O O O Hf O Hf O Hf O O O Hf O Hf O Hf Hf O Hf O O O O O O O O O O O O Hf O O O O Hf Hf O O Hf O O O Hf Hf Hf O Hf O O Hf O O O O O Nb O O Nb O O O O Ge O O O O O O O Ge O Nb O Nb O Nb O Nb", "tags": "011011000100011110110110101111011001110111111100100100111010000011000100212111112222122221121212211111221112212111212121221212121222212221112211111111111111111111111111111", "positions_angstrom": [[5.265, 9.789, 6.425], [7.411, 5.933, 9.47], [1.86, 8.647, 14.237], [4.364, 3.748, 6.83], [8.554, 5.625, 10.586], [1.21, 7.468, 13.299], [2.082, 4.79, 7.481], [4.171, 7.804, 8.439], [0.012, 1.104, 7.152], [3.579, 0.151, 14.641], [4.382, 6.175, 8.158], [0.307, 8.926, 6.161], [2.952, 1.602, 7.635], [2.363, 7.914, 17.337], [9.604, 8.933, 11.33], [4.952, 2.406, 13.389], [4.706, 5.05, 13.374], [5.263, 8.869, 7.803], [9.164, 3.225, 10.942], [10.187, 10.45, 11.34], [6.665, 4.502, 8.951], [3.796, 9.674, 10.762], [1.794, 2.92, 9.384], [0.81, 10.486, 6.264], [10.428, 1.07, 12.49], [8.231, 9.89, 6.398], [2.364, 10.084, 13.651], [6.52, 8.333, 11.384], [2.536, 6.654, 12.759], [0.794, 2.374, 12.088], [0.596, 0.721, 8.65], [5.46, 3.776, 12.668], [7.113, 3.676, 12.801], [3.448, 6.298, 5.789], [4.139, 8.991, 5.499], [4.64, 8.212, 15.12], [0.79, 3.858, 12.736], [6.975, 2.176, 10.721], [2.056, 1.378, 8.968], [3.021, 9.778, 12.189], [9.583, 8.256, 9.888], [8.866, 1.548, 12.812], [6.528, 7.174, 10.163], [8.583, 8.724, 17.496], [9.813, 4.608, 10.47], [2.268, 4.102, 13.328], [1.498, 8.148, 5.37], [10.365, 4.466, 8.957], [8.024, 2.623, 11.904], [6.758, 9.815, 5.739], [2.825, 8.132, 7.58], [6.051, 3.25, 9.885], [8.307, 6.558, 8.25], [2.994, 7.885, 5.973], [3.704, 8.257, 9.933], [3.039, 0.397, 9.913], [3.134, 5.43, 13.664], [8.932, 0.849, 6.789], [0.174, 8.101, 12.222], [9.318, 9.075, 5.471], [3.603, 5.219, 7.05], [0.397, 2.699, 7.042], [4.455, 2.186, 7.437], [5.073, 0.924, 6.6], [5.124, 3.895, 11.07], [0.474, 4.944, 11.546], [5.297, 2.321, 8.836], [10.45, 8.149, 7.579], [1.056, 3.74, 8.15], [5.439, 9.56, 11.101], [9.045, 8.014, 8.408], [8.076, 9.159, 7.831], [2.025, 5.678, 24.57], [10.468, 3.887, 19.104], [9.021, 5.678, 24.567], [0.187, 0.586, 20.449], [8.956, 1.679, 20.126], [3.615, 0.489, 20.4], [9.014, 6.242, 19.237], [5.146, 2.209, 18.16], [9.014, 2.868, 24.626], [2.02, 0.427, 24.576], [0.272, 1.719, 24.204], [0.276, 0.466, 22.621], [7.367, 5.543, 20.412], [9.027, 9.557, 23.107], [9.026, 0.429, 24.578], [0.271, 3.192, 22.818], [3.773, 6.968, 24.203], [7.196, 8.974, 15.407], [5.435, 9.761, 21.011], [5.522, 8.118, 24.63], [7.258, 0.641, 20.471], [5.518, 0.427, 24.563], [9.01, 8.238, 19.41], [7.28, 0.46, 22.62], [2.024, 4.305, 23.099], [9.009, 4.582, 21.108], [2.06, 4.447, 20.862], [3.797, 7.345, 20.201], [5.527, 8.336, 19.553], [5.525, 1.608, 20.099], [9.018, 4.303, 23.101], [7.259, 5.714, 22.621], [2.062, 8.138, 19.353], [1.972, 3.054, 19.015], [2.003, 9.685, 20.912], [5.516, 4.308, 23.103], [2.025, 2.87, 24.627], [0.295, 7.605, 20.307], [2.023, 8.12, 24.629], [6.894, 0.965, 15.169], [0.302, 9.633, 18.817], [0.42, 1.63, 18.379], [7.277, 8.438, 22.818], [7.469, 3.96, 18.963], [5.518, 5.676, 24.581], [9.026, 9.747, 20.931], [3.761, 0.458, 22.615], [1.731, 6.056, 18.995], [5.524, 9.549, 23.1], [5.515, 2.868, 24.627], [3.812, 5.706, 17.753], [3.774, 8.434, 22.81], [9.383, 0.438, 16.515], [3.768, 1.718, 24.197], [3.88, 5.321, 20.249], [3.77, 3.182, 22.802], [1.874, 1.715, 20.631], [7.272, 6.967, 24.205], [0.276, 8.438, 22.808], [0.277, 5.715, 22.616], [7.265, 3.188, 22.808], [0.172, 5.552, 20.373], [0.276, 6.972, 24.199], [2.024, 9.556, 23.101], [3.777, 5.711, 22.619], [3.65, 9.36, 16.609], [5.895, 6.182, 19.01], [7.377, 1.61, 17.858], [7.268, 1.721, 24.199], [9.028, 8.118, 24.63], [5.289, 8.164, 17.526], [7.283, 7.642, 20.39], [1.886, 3.955, 17.166], [5.578, 4.649, 21.036], [5.177, 1.452, 15.053], [3.307, 1.465, 18.561], [7.006, 9.85, 18.922], [2.004, 5.776, 16.928], [1.887, 10.433, 16.531], [0.33, 6.44, 14.142], [2.884, 5.818, 15.226], [6.088, 5.992, 15.9], [0.426, 0.195, 17.338], [5.123, 0.344, 16.904], [9.039, 3.886, 16.597], [8.167, 6.314, 14.682], [10.144, 3.961, 13.905], [6.147, 7.584, 12.788], [3.712, 9.53, 18.94], [0.958, 0.428, 13.602], [5.311, 6.383, 17.356], [3.98, 3.686, 19.076], [8.877, 3.081, 18.244], [5.019, 2.872, 16.224], [6.307, 7.543, 14.684], [8.009, 8.939, 11.709], [7.623, 10.242, 16.914], [0.13, 6.067, 16.628], [9.604, 5.354, 15.16]]}, "structure_after_r2SCAN": {"cell_angstrom": [10.5, 10.5, 30.0], "elements": "Si Si O O O Si O Si Si O O Si O O Si O O O O O O Si O O Si Si Si Si O O O Si O O O O Si O Si O O O O O Si O O O Si O O Si O Si O O Si O O O Si O Si O O O O O Si O Si O O O O Hf O Hf O Hf O O Hf O Hf Hf O O Hf O O O Hf O Hf O Hf O O O Hf O Hf O Hf Hf O Hf O O O O O O O O O O O O Hf O O O O Hf Hf O O Hf O O O Hf Hf Hf O Hf O O Hf O O O O O Nb O O Nb O O O O Ge O O O O O O O Ge O Nb O Nb O Nb O Nb", "tags": "011011000100011110110110101111011001110111111100100100111010000011000100212111112222122221121212211111221112212111212121221212121222212221112211111111111111111111111111111", "positions_angstrom": [[5.265, 9.789, 6.425], [7.401, 5.934, 9.451], [1.724, 8.503, 14.186], [4.364, 3.748, 6.83], [8.529, 5.619, 10.585], [1.054, 7.296, 13.3], [2.082, 4.79, 7.481], [4.171, 7.804, 8.439], [0.012, 1.104, 7.152], [3.406, -0.011, 14.577], [4.382, 6.175, 8.158], [0.307, 8.926, 6.161], [2.952, 1.602, 7.635], [2.073, 7.614, 17.171], [9.504, 8.832, 11.345], [4.86, 2.292, 13.314], [4.624, 4.959, 13.355], [5.263, 8.869, 7.803], [9.112, 3.219, 10.949], [10.088, 10.341, 11.312], [6.665, 4.502, 8.951], [3.735, 9.642, 10.75], [1.799, 2.92, 9.38], [0.81, 10.486, 6.264], [10.33, 0.964, 12.444], [8.231, 9.89, 6.398], [2.203, 9.939, 13.586], [6.428, 8.274, 11.349], [2.386, 6.492, 12.755], [0.727, 2.229, 11.995], [0.596, 0.721, 8.65], [5.394, 3.682, 12.652], [7.044, 3.59, 12.812], [3.448, 6.298, 5.789], [4.139, 8.991, 5.499], [4.367, 7.924, 14.961], [0.739, 3.707, 12.661], [6.954, 2.152, 10.686], [2.056, 1.378, 8.968], [2.883, 9.672, 12.132], [9.546, 8.197, 9.894], [8.789, 1.473, 12.772], [6.481, 7.167, 10.092], [8.286, 8.42, 17.33], [9.776, 4.589, 10.456], [2.238, 3.908, 13.217], [1.498, 8.148, 5.37], [10.365, 4.466, 8.957], [7.974, 2.579, 11.89], [6.758, 9.815, 5.739], [2.825, 8.132, 7.58], [6.047, 3.253, 9.873], [8.307, 6.558, 8.25], [2.994, 7.885, 5.973], [3.667, 8.229, 9.922], [3.028, 0.394, 9.914], [3.026, 5.264, 13.615], [8.932, 0.849, 6.789], [0.044, 7.97, 12.229], [9.318, 9.075, 5.471], [3.603, 5.219, 7.05], [0.397, 2.699, 7.042], [4.455, 2.186, 7.437], [5.073, 0.924, 6.6], [5.102, 3.868, 11.055], [0.451, 4.858, 11.532], [5.297, 2.321, 8.836], [10.45, 8.149, 7.579], [1.056, 3.74, 8.15], [5.371, 9.533, 11.109], [9.045, 8.014, 8.408], [8.076, 9.159, 7.831], [1.671, 5.351, 24.394], [10.152, 3.582, 18.921], [8.666, 5.351, 24.39], [-0.129, 0.267, 20.287], [8.66, 1.378, 20.012], [3.297, 0.169, 20.232], [8.676, 5.924, 19.072], [4.847, 1.925, 18.055], [8.659, 2.542, 24.45], [1.665, 0.1, 24.4], [-0.083, 1.392, 24.028], [-0.079, 0.139, 22.444], [7.026, 5.226, 20.247], [8.673, 9.23, 22.93], [8.671, 0.102, 24.402], [-0.084, 2.865, 22.642], [3.418, 6.641, 24.026], [6.89, 8.722, 15.258], [5.087, 9.431, 20.84], [5.168, 7.791, 24.453], [6.964, 0.33, 20.293], [5.164, 0.1, 24.386], [8.68, 7.915, 19.243], [6.926, 0.134, 22.444], [1.669, 3.978, 22.922], [8.667, 4.252, 20.927], [1.702, 4.128, 20.693], [3.478, 7.04, 20.041], [5.21, 8.013, 19.395], [5.202, 1.273, 19.961], [8.664, 3.976, 22.924], [6.904, 5.387, 22.444], [1.747, 7.834, 19.181], [1.649, 2.727, 18.849], [1.671, 9.36, 20.733], [5.161, 3.981, 22.926], [1.671, 2.543, 24.451], [-0.029, 7.28, 20.129], [1.668, 7.793, 24.452], [6.702, 0.745, 15.062], [-0.006, 9.311, 18.639], [0.103, 1.311, 18.232], [6.923, 8.111, 22.641], [7.133, 3.642, 18.778], [5.164, 5.349, 24.404], [8.693, 9.43, 20.75], [3.406, 0.132, 22.439], [1.44, 5.748, 18.851], [5.169, 9.222, 22.923], [5.161, 2.541, 24.451], [3.517, 5.406, 17.679], [3.419, 8.107, 22.633], [9.075, 0.15, 16.376], [3.413, 1.392, 24.02], [3.522, 5.017, 20.096], [3.415, 2.855, 22.625], [1.557, 1.39, 20.467], [6.918, 6.64, 24.028], [-0.079, 8.111, 22.631], [-0.077, 5.388, 22.439], [6.911, 2.861, 22.631], [-0.175, 5.236, 20.205], [-0.079, 6.645, 24.022], [1.67, 9.229, 22.924], [3.422, 5.384, 22.442], [3.368, 9.087, 16.472], [5.604, 5.882, 18.842], [7.102, 1.277, 17.799], [6.914, 1.394, 24.022], [8.673, 7.791, 24.454], [4.97, 7.853, 17.364], [6.962, 7.322, 20.244], [1.608, 3.643, 17.004], [5.233, 4.339, 20.861], [4.999, 1.257, 14.944], [3.011, 1.152, 18.388], [6.694, 9.505, 18.773], [1.725, 5.471, 16.82], [1.599, 10.152, 16.392], [0.15, 6.306, 14.155], [2.712, 5.56, 15.175], [5.843, 5.704, 15.778], [0.12, -0.115, 17.177], [4.915, 0.06, 16.772], [8.741, 3.598, 16.426], [7.945, 6.067, 14.56], [10.096, 3.789, 13.829], [5.985, 7.431, 12.665], [3.396, 9.225, 18.757], [0.818, 0.306, 13.57], [5.006, 6.071, 17.202], [3.643, 3.364, 18.956], [8.564, 2.787, 18.068], [4.812, 2.64, 16.146], [6.039, 7.268, 14.557], [7.914, 8.846, 11.717], [7.31, 9.942, 16.785], [-0.17, 5.769, 16.587], [9.385, 5.127, 15.061]]}, "run_times": ["melt and quench of 2 cells with the learned potential PET-MAD, 64 runs (171 atoms): 3,231 to 6,951 s each on 4 vCPUs (AMD EPYC).", "r²SCAN relaxation, 127 runs (171 atoms): 97 to 907 s each on 16 vCPUs (AMD EPYC, Intel Xeon).", "HSE06 single point, 4 runs (171 atoms): 388 to 1,281 s each on 16 vCPUs (AMD EPYC, Intel Xeon)."]}